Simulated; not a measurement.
{"material": "amorphous La₅₂Al₃₁Zr₁₇ oxide", "family": "amorphous high-κ oxides", "design": {"base": "La", "second": "Al", "second_percent": 31, "third": "Zr", "third_percent": 17, "fourth": null, "fourth_percent": 0, "nitrogen": 0}, "nominal_atomic_percent": {"Al": 11.99, "La": 20.12, "O": 61.32, "Zr": 6.58}, "method": "One cell of this glass, which learned potentials quenched from the melt and DFT then relaxed. One cell's values scatter about the glass's. Springs kept the hot anions from pairing. So fast a quench leaves more disorder than a real glass has, and the composition may really crystallise or unmix. VASP then calculated the cells in r²SCAN+rVV10 at one k-point, without spin. A cell counts as relaxed if no force is over 0.15 eV/Å. A learned potential proposes how the ions follow a strain or a field, and directions in which it slides are pinned. That can leave one cell's modulus a fifth too high. The moduli are Voigt's averages, an upper bound. Neighbours are counted within 1.32 times the cation's usual distance to its three nearest anions, and their means are over the cations. The mean bond length averages each kind of bond's median. The formation energy is from the elements' crystals and molecules, whose runs had their own cutoff and k-meshes, with no correction. The electrons' responses are plain r²SCAN's. The spectrum is of independent electrons on a finer mesh, with the empty bands raised by HSE06's shift. Tauc's line is fitted where α is 30,000 to 200,000 per cm, and no gap is given where it ends well below the cells' lowest transitions. The index is at 633 nm, from ε∞ in a finite field, with that spectrum's dispersion.", "check_against_measurements": {"summary": "Against measurements on dense films and bulk glasses of oxides and oxynitrides, this method's mean error, and its root-mean-square error in a change, were: density 1% low and 5% (45 cases); Young's modulus 18% low and 21% (29 cases); index 1% high and 3% (34 cases); dielectric constant κ 3% low and 37% (76 cases); Tauc gap 13% low and 23% (31 cases, and 1 with no value). Over amorphous materials of all sorts, they were 1% high and 2% for 50 bond lengths, and 1% high and 13% for 53 coordination numbers. No formation energy or thermal conductivity was compared.", "properties": {"density": {"bar": "met", "least_change_taken_as_resolved": "12%"}, "Young's modulus": {"bar": "missed, with an error in a change of 21% (23% among films), against a bar of 11% and 64% for predicting no change", "least_change_taken_as_resolved": "26%"}, "refractive index": {"bar": "missed, with an error in a change of 4.1% among films, against a bar of 3.5% and 19% for predicting no change", "least_change_taken_as_resolved": "7%"}, "dielectric constant κ": {"bar": "missed, with an error in a change of 37% (45% among films), against a bar of 15% and 90% for predicting no change", "least_change_taken_as_resolved": "57%"}, "Tauc gap": {"bar": "missed, with an error in a change of 23%, against a bar of 9% and 39% for predicting no change", "least_change_taken_as_resolved": "26%"}, "mean bond length": {"bar": "missed, with an error in a change of 2.7% among films, against a bar of 2% and 22% for predicting no change", "least_change_taken_as_resolved": "4%"}, "mean coordination number": {"bar": "missed, with an error in a change of 13% (15% among films), against a bar of 10% and 69% for predicting no change", "least_change_taken_as_resolved": "17%"}}}, "known_limit": "In the comparison with measurements, five of nine films with much La or Zr had a calculated κ of 1.6 to 1.8 times the measured one, though two of LaLuO₃ had a third too little. So a rise in κ that comes from adding either may not be real.", "atoms_in_the_cell": {"Al": 12, "La": 20, "O": 62, "Zr": 7}, "density_g_per_cm3": 5.196, "youngs_modulus_gpa": 84.139, "mean_coordination": 5.718, "mean_bond_length_angstrom": 2.251, "formation_energy_ev_per_atom": -3.574, "static_dielectric_constant": 19.488, "refractive_index": 1.951, "tauc_gap_ev": 5.486, "bulk_modulus_gpa": 80.755, "shear_modulus_gpa": 31.718, "electronic_dielectric_constant": 3.706, "hse06_gap_between_levels_at_gamma_ev": 5.326, "failures": [], "structure_from_the_learned_potential": {"cubic_cell_side_angstrom": 11.442, "positions_angstrom": {"Al": [[8.481, 5.519, 9.104], [11.325, 0.921, 0.846], [1.046, 7.512, 0.879], [8.442, 3.832, 2.687], [2.69, 2.596, 8.27], [11.013, 2.331, 3.6], [6.226, 6.246, 11.087], [2.633, 11.126, 7.599], [8.561, 7.416, 6.532], [2.626, 7.338, 4.073], [10.184, 9.478, 1.138], [3.261, 1.7, 2.873]], "La": [[0.765, 10.222, 9.967], [7.912, 0.828, 0.588], [0.963, 10.226, 3.339], [8.654, 10.015, 4.528], [5.542, 3.337, 1.532], [8.265, 3.834, 5.919], [6.003, 2.928, 9.361], [0.537, 4.077, 6.318], [2.865, 6.407, 9.574], [10.57, 6.693, 3.87], [0.605, 8.851, 6.69], [7.417, 0.206, 7.49], [6.232, 6.287, 3.865], [5.087, 8.902, 6.909], [5.014, 10.503, 3.494], [9.835, 2.477, 9.268], [4.841, 10.806, 10.667], [4.718, 2.231, 5.524], [8.13, 8.926, 9.494], [10.688, 4.78, 0.702]], "O": [[2.971, 9.816, 6.497], [4.153, 6.728, 7.709], [1.462, 0.647, 0.109], [5.918, 10.179, 8.718], [7.733, 1.473, 9.67], [8.059, 3.098, 1.146], [10.201, 11.091, 0.314], [0.067, 6.752, 11.097], [1.152, 8.139, 4.594], [2.813, 0.076, 3.204], [5.854, 4.56, 11.014], [5.255, 4.609, 5.54], [6.886, 4.063, 3.453], [0.355, 3.732, 2.812], [9.211, 5.405, 2.422], [1.433, 8.134, 9.025], [9.197, 6.71, 8.023], [7.558, 6.638, 10.065], [5.807, 10.882, 5.592], [0.993, 6.402, 2.238], [9.761, 0.328, 8.266], [2.221, 5.627, 4.588], [2.578, 7.685, 0.125], [2.936, 3.086, 3.932], [2.988, 3.945, 7.18], [0.807, 5.929, 7.867], [5.016, 1.502, 3.177], [10.072, 9.234, 2.864], [6.342, 6.935, 1.306], [6.422, 2.235, 6.99], [7.849, 4.105, 8.399], [11.249, 0.917, 2.566], [11.102, 10.532, 5.264], [7.454, 10.788, 2.409], [4.191, 7.306, 5.009], [8.859, 0.543, 5.692], [4.819, 7.188, 10.658], [8.926, 8.492, 0.468], [3.984, 5.662, 2.209], [3.13, 8.449, 2.802], [10.142, 2.789, 7.061], [9.992, 5.016, 9.852], [2.973, 10.736, 9.284], [0.313, 1.954, 5.147], [3.549, 2.729, 9.8], [3.058, 2.675, 1.418], [9.337, 2.812, 3.772], [6.849, 8.535, 3.52], [5.676, 1.457, 0.061], [0.468, 9.158, 0.981], [1.088, 2.651, 8.994], [10.419, 8.828, 9.044], [7.665, 6.215, 5.647], [1.661, 4.481, 0.321], [7.086, 10.179, 11.185], [11.067, 2.47, 0.03], [3.261, 1.283, 7.261], [5.111, 9.393, 1.258], [9.881, 8.097, 5.621], [7.631, 8.848, 7.006], [0.856, 11.119, 7.635], [10.263, 5.106, 5.427]], "Zr": [[1.88, 2.624, 11.022], [10.723, 0.704, 6.48], [2.207, 4.508, 2.558], [4.194, 7.546, 1.259], [3.733, 5.567, 6.151], [7.19, 8.96, 1.479], [11.057, 6.868, 9.143]]}}, "structure_relaxed_by_dft": {"cubic_cell_side_angstrom": 11.479, "positions_angstrom": {"Al": [[8.489, 5.546, 9.132], [11.356, 0.946, 0.859], [1.05, 7.551, 0.86], [8.475, 3.818, 2.717], [2.694, 2.613, 8.293], [11.063, 2.356, 3.623], [6.238, 6.23, 11.131], [2.664, 11.163, 7.629], [8.6, 7.436, 6.545], [2.659, 7.373, 4.093], [10.21, 9.512, 1.134], [3.251, 1.711, 2.911]], "La": [[0.709, 10.312, 9.966], [7.936, 0.794, 0.541], [0.969, 10.247, 3.331], [8.669, 10.041, 4.532], [5.572, 3.295, 1.549], [8.291, 3.87, 5.947], [6.032, 2.924, 9.389], [0.534, 4.108, 6.35], [2.817, 6.459, 9.612], [10.604, 6.714, 3.873], [0.608, 8.901, 6.689], [7.46, 0.203, 7.515], [6.245, 6.291, 3.868], [5.126, 8.915, 6.907], [5.039, 10.554, 3.494], [9.877, 2.514, 9.299], [4.83, 10.811, 10.699], [4.721, 2.285, 5.554], [8.122, 8.918, 9.504], [10.745, 4.807, 0.707]], "O": [[3.028, 9.852, 6.533], [4.123, 6.759, 7.736], [1.451, 0.659, 0.11], [5.913, 10.218, 8.726], [7.764, 1.476, 9.68], [8.082, 3.029, 1.202], [10.227, 11.144, 0.342], [0.126, 6.749, 11.094], [1.181, 8.167, 4.613], [2.822, 0.078, 3.242], [5.925, 4.532, 11.069], [5.272, 4.625, 5.588], [6.913, 4.074, 3.475], [0.36, 3.756, 2.826], [9.249, 5.388, 2.432], [1.381, 8.202, 9.031], [9.213, 6.726, 8.043], [7.532, 6.66, 10.068], [5.91, 10.836, 5.567], [0.966, 6.429, 2.213], [9.862, 0.354, 8.323], [2.23, 5.662, 4.587], [2.587, 7.762, 0.122], [2.94, 3.116, 3.954], [2.991, 3.953, 7.185], [0.799, 5.954, 7.907], [5.009, 1.512, 3.233], [10.107, 9.259, 2.864], [6.362, 6.955, 1.295], [6.445, 2.22, 7.01], [7.858, 4.132, 8.418], [11.3, 0.941, 2.584], [11.166, 10.581, 5.267], [7.482, 10.802, 2.393], [4.223, 7.326, 5.024], [8.913, 0.516, 5.745], [4.801, 7.127, 10.714], [8.954, 8.52, 0.465], [3.995, 5.696, 2.239], [3.142, 8.473, 2.809], [10.172, 2.808, 7.083], [9.991, 5.057, 9.905], [2.954, 10.793, 9.331], [0.323, 1.982, 5.176], [3.559, 2.792, 9.819], [3.059, 2.677, 1.445], [9.385, 2.836, 3.832], [6.916, 8.526, 3.519], [5.683, 1.429, 0.059], [0.452, 9.191, 0.949], [1.089, 2.641, 9.022], [10.402, 8.867, 9.1], [7.697, 6.244, 5.649], [1.684, 4.49, 0.325], [7.093, 10.173, 11.2], [11.103, 2.493, 0.031], [3.29, 1.293, 7.297], [5.127, 9.411, 1.267], [9.912, 8.132, 5.631], [7.665, 8.864, 7.029], [0.885, 11.15, 7.633], [10.307, 5.151, 5.454]], "Zr": [[1.905, 2.634, 11.065], [10.78, 0.72, 6.503], [2.216, 4.528, 2.572], [4.195, 7.561, 1.26], [3.73, 5.595, 6.175], [7.212, 8.97, 1.478], [11.072, 6.913, 9.168]]}}, "run_times": ["melt and quench on the learned potential PET-MAD-S 1.6 (with VASP's single points, to correct its pressure), 6 runs (98 to 101 atoms): 4,373 to 7,517 s each on 4 vCPUs (AMD EPYC, Intel Xeon).", "r²SCAN+rVV10 relaxation in VASP, 6 runs (98 to 101 atoms): 474 to 1,672 s each on 16 vCPUs (AMD EPYC, Intel Xeon).", "r²SCAN response to a field in VASP, 4 runs (98 to 101 atoms): 1,759 to 3,424 s each on 16 vCPUs (AMD EPYC, Intel Xeon).", "r²SCAN+rVV10 force constants in VASP, 4 runs (98 to 101 atoms): 1,058 to 2,016 s each on 16 vCPUs (AMD EPYC, Intel Xeon).", "r²SCAN+rVV10 elastic constants in VASP, 6 runs (98 to 101 atoms): 1,253 to 2,969 s each on 16 vCPUs (AMD EPYC, Intel Xeon).", "HSE06 levels in VASP, 4 runs (98 to 101 atoms): 357 to 485 s each on 16 vCPUs (AMD EPYC, Intel Xeon).", "r²SCAN optical spectrum in VASP, 4 runs (98 to 101 atoms): 1,193 to 2,087 s each on 16 vCPUs (AMD EPYC, Intel Xeon)."]}